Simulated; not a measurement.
{"formula": "Ca6PtAs2", "space_group": "P-62m", "property": "magnetic ground state among collinear orders", "method": {"name": "r²SCAN+rVV10", "program": "dft", "known_error": "On metals with no moment on V to Ni or in an f shell in our tests, it told rightly whether a magnet has a net moment or is an antiferromagnet in 4 of 7, gave moments to 7 of 18 that have no magnetic order, and made weak magnets' moments several times too large. Its competing phases and elements may have used any of our builds. Put on one zero, their energies agreed within 0.13 meV per atom in nine of ten, but about one magnetic run in fifty ended in another state."}, "notes": ["The moments are spins alone, and a site's is that within a sphere whose radius is about 0.4 of its atom's shortest bond.", "A label such as Ca1 counts that element's sites, in the structure's order.", "The values with spin–orbit coupling rest on a further run, with no atom moved and the spins started along c. All the others leave it out."], "caution": "Some of these results are doubtful; see the notes after them.", "structure": {"cell": {"a": 7.849, "c": 4.438}, "sites": [["Ca", "3f", 0.4113, 0, 0], ["Ca", "3g", 0.7464, 0, 0.5], ["Pt", "1a", 0, 0, 0], ["As", "2d", "1/3", "2/3", 0.5]], "relaxed_in": "r²SCAN+rVV10", "starting_structure": "a calculated one from the Alexandria database"}, "values": {"magnetic_order": "ferromagnetic", "kind_of_order_is_decided_in_this_method": false, "net_moment_μB_per_formula_unit": 0.7, "magnetisation_T": 0.034, "site_moments_μB": {"Ca1": 0.05}, "spin_polarisation_at_fermi_level_percent": -62, "with_spin_orbit": {"net_spin_moment_μB_per_formula_unit": 0.5}, "without_it_on_the_same_k_points": {"net_spin_moment_μB_per_formula_unit": 0.53}, "list_of_orders": [{"order": "parallel spins", "energy_meV_per_magnetic_atom": 0}, {"order": "no moments", "energy_meV_per_magnetic_atom": 6.6}]}, "ground_state": {"method": "r²SCAN+rVV10", "program": "dft", "energy_above_hull_meV_per_atom": 57}, "notes_on_the_results": {"notes": ["By their coarse meshes of k-points, the list's energies can be several meV off.", "The polarisation is averaged over about 0.1 eV, and is negative since it favours the minority spin.", "The magnetic order is undecided, since a rougher run with opposed spins, which are slight within the atomic spheres, ended near or below parallel spins and wasn't followed up. The values are for the lowest of the other states. DFT often gives a metal weak moments that the real one lacks, so this one's may not be real.", "No state is clearly lower than this one, of those found from seven collinear starts. The list's distances and energies, per magnetic atom, are from rougher runs with fewer k-points, on the structure relaxed from parallel spins. With the full k-points, and relaxed only where that promised a gain, the best other state lies 5.6 meV per magnetic atom higher. Most of the moment lies outside the spheres of the atoms that count as magnetic, so these energies aren't couplings between those atoms' spins. One rougher run, whose opposed spins are slight within the atomic spheres, ended 1.1 meV per magnetic atom below parallel spins, and isn't counted among the other states. So parallel spins may lead by less or not at all. The atoms that count as magnetic here are half of the Ca."]}}